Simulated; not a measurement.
{"formula": "Hf2MnAu", "space_group": "P4/mmm", "property": "altermagnetism and spin splitting", "method": {"name": "r²SCAN", "program": "dft", "known_error": "Its classing of a given order agreed with a second analysis for all 137 antiferromagnets in our tests, so it is as sure as the calculated order and structure."}, "notes": ["The values leave out spin–orbit coupling.", "The remaining notes are on the crystal's structure and ground state.", "r²SCAN can give a metal moments that are too large, or that the real one lacks, and can choose the wrong order."], "structure": {"cell": {"a": 3.222, "c": 7.133}, "sites": [["Hf", "2g", 0, 0, 0.2372], ["Mn", "1c", 0.5, 0.5, 0], ["Au", "1d", 0.5, 0.5, 0.5]], "relaxed_in": "r²SCAN", "starting_structure": "a calculated one from the Alexandria database"}, "values": {"is_altermagnet": false, "largest_spin_moment_within_a_sphere_μB": 3.23}, "ground_state": {"method": "r²SCAN", "program": "dft", "energy_above_hull_meV_per_atom": 91, "magnetic_order": "antiferromagnetic"}, "notes_on_the_results": {"notes": ["In the calculated order, spins are parallel out to 6.44 Å, and opposed in all of the Mn–Mn pairs at 7.13 Å and in none at 7.20 Å. The real crystal's pattern can be another.", "It isn't an altermagnet, since a translation takes one spin's atoms to the other's, which makes the two spins' bands the same at every k-point. None of the orders that were searched is one."]}}